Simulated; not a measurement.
{"formula": "NbRu3", "space_group": "Pm-3m", "property": "Raman spectrum", "method": {"name": "harmonic modes at Γ, from force constants by perturbation theory in r²SCAN", "program": "The DFT code, with our own scripts for the modes and their symmetries", "known_error": "In our tests on 8 metals, half of 23 measured Raman lines were met within 2.1%, but three were 13 to 15% off."}, "notes": ["The k-points can move a metal's low modes far: in our tests a denser mesh raised one by half in one metal, and made a large imaginary one real in another."], "values": {"lines_allowed_by_symmetry": 0, "strongest_line_cm-1": null, "strongest_line_percent_of_area": null, "strongest_line_efficiency_1e-9_per_cm_per_sr": 0, "total_efficiency_1e-9_per_cm_per_sr": 0, "lines": [], "optical_modes_by_where_symmetry_allows_them": {"infrared": "2T1u", "neither Raman nor infrared": "T2u"}}, "structure": {"cell": {"a": 3.872}, "sites": [["Nb", "1a", 0, 0, 0], ["Ru", "3c", 0, 0.5, 0.5]], "relaxed_in": "r²SCAN", "starting_structure": "a calculated one from the Materials Project"}, "ground_state": {"method": "r²SCAN", "program": "dft", "energy_above_hull_meV_per_atom": 25, "magnetic_order": "none"}, "notes_on_the_results": {"notes": ["There is no first-order Raman line. Weaker scattering by pairs of phonons isn't calculated.", "A separate calculation of its harmonic spectrum, by frozen waves, found no imaginary mode at its own wavevectors."]}, "run_times": {"this_property": ["r²SCAN DFPT Γ-point phonons with their ground state (4 atoms, 3,456 k-points): 73 s on 16 vCPUs (AMD EPYC)."]}}